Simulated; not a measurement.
{"formula": "AgScTe2", "space_group": "P-4m2", "property": "relaxed structure and formation energy", "method": {"name": "r²SCAN+rVV10", "program": "dft", "known_error": "On layered crystals in our tests, it missed measured formation enthalpies by 0.08 eV per atom and volumes by 1.9% on average. Its competing phases and elements may have used any of our builds. Put on one zero, their energies agreed within 0.13 meV per atom in nine of ten, but about one magnetic run in fifty ended in another state."}, "notes": ["A learned potential took the relaxation's first steps, and DFT finished it. No distortion of lower symmetry was looked for, except any that an order of spins or orbitals brings, so the crystal may be unstable against one.", "The values with spin–orbit coupling rest on a further run, with no atom moved. All the others leave it out.", "The hull is built from a list of measured and predicted phases of these elements, in the same method. Most of those were relaxed by a learned potential and then loosely by DFT, which in a few left the potential's cell as it was.", "In our tests the cohesive energies of 22 transition metals missed by 0.4 eV per atom on average, and a compound carries its elements' errors in proportion.", "The formation energy is relative to fcc Ag, hcp Sc (ferromagnetic in r²SCAN+rVV10, unlike the real metal; the moments lower that metal by about 40 meV per Sc atom) and trigonal Te.", "r²SCAN+rVV10 puts Cu's and Ag's filled d levels too high, so such a compound's gap is typically 0.6 to 1.1 eV too narrow, and can close.", "With spin–orbit coupling a gap in r²SCAN+rVV10 is usually too narrow, so it needn't be nearer the real one than the gap without."], "structure": {"cell": {"a": 4.544, "c": 6.036}, "sites": [["Ag", "1a", 0, 0, 0], ["Sc", "1b", 0.5, 0.5, 0], ["Te", "2g", 0, 0.5, 0.2759]], "relaxed_in": "r²SCAN+rVV10", "before_relaxation": {"source": "a calculated one from the Alexandria database", "space_group": "P-4m2", "cell": {"a": 4.562, "c": 6.629}, "sites": [["Ag", "1a", 0, 0, 0], ["Sc", "1b", 0.5, 0.5, 0], ["Te", "2g", 0, 0.5, 0.255]]}}, "values": {"formation_energy_eV_per_atom": -0.831, "energy_above_hull_meV_per_atom": 101, "cohesive_energy_eV_per_atom": 3.93, "band_gap_eV": 1.56, "gap_is_direct": false, "least_direct_gap_eV": 2.1, "density_g_per_cm3": 5.44, "volume_Å3_per_atom": 31.16, "magnetic_order": "none", "formation_energy_with_spin_orbit_eV_per_atom": -0.824, "band_gap_with_spin_orbit_eV": 1.4, "least_direct_gap_with_spin_orbit_eV": 1.95, "dimensions_of_bonding": 2, "is_polar": false, "nearest_neighbours_Å": {"Ag–Te": 2.82, "Sc–Te": 2.82}, "neighbours": {"Ag": "4 Te at 2.82 Å and 4 Sc at 3.21 Å [AgTe₄ tetrahedron]", "Sc": "4 Te at 2.82 Å and 4 Ag at 3.21 Å [ScTe₄ tetrahedron]", "Te": "2 Ag at 2.82 Å and 2 Sc at 2.82 Å"}, "lowest_mixture_of_other_formulas": [{"formula": "Sc2Te3", "space_group": "Fddd", "share_of_atoms": 0.625, "formation_energy_eV_per_atom": -1.442, "structure_is_from": "the Materials Project"}, {"formula": "Ag2Te", "space_group": "P2_1/c", "share_of_atoms": 0.375, "formation_energy_eV_per_atom": -0.081, "structure_is_from": "the Materials Project"}], "energy_above_that_mixture_meV_per_atom": 101}, "notes_on_the_results": {"notes": ["Through its 4 Te, Ag shares edges with 4 Sc, and corners with 4 Ag (Ag–Te–Ag 108°). Through its 4 Te, Sc shares edges with 4 Ag, and corners with 4 Sc (Sc–Te–Sc 108°).", "The strongest bonds, judged by their lengths, form layers, and the shortest contact between those is Te–Te at 4.20 Å.", "Another structure of this formula, one built by analogy with a form of AgScSe₂, in space group P-3m1, lies 97 meV per atom below the crystal. That structure has a formation energy of −0.928 eV per atom and 26.0 Å³ per atom, and is listed with 4 atoms in its primitive cell. On its own mesh of k-points, that structure's gap is 0.5 eV in r²SCAN+rVV10 (a full calculation, which looks between those k-points, may find it up to 1 eV narrower, or closed).", "No moments survive from a start with parallel spins.", "The band gap is indirect, from Γ to M. The least direct gap lies at Γ."]}, "run_times": {"relaxation_and_ground_state": ["The learned potential PET-MAD, first guess at the structure, which DFT may not use (4 atoms): 10 s on 4 vCPUs (AMD EPYC).", "r²SCAN+rVV10 single point, 2 runs (4 atoms): 4 s (54 k-points) and 9 s (64 k-points, spin-polarised) on 4 vCPUs (AMD EPYC).", "r²SCAN+rVV10 relaxation, 2 runs (4 atoms): 11 s (64 k-points, 7 steps) and 16 s (294 k-points, 5 steps) on 4 vCPUs (AMD EPYC).", "r²SCAN+rVV10 single point with band energies, 3 runs (4 atoms, 72 k-points): from 4 s (bands at 6 k-points) to 7 s (bands at 64 k-points) on 4 vCPUs (AMD EPYC), summing to 16 s.", "r²SCAN+rVV10+SOC single point with band energies (4 atoms, 54 k-points, bands at 12 k-points): 8 s on 4 vCPUs (AMD EPYC).", "r²SCAN+rVV10+SOC single point with band energies (4 atoms, 54 k-points, with a search for the band edges over many further k-points): 7 s on 16 vCPUs (AMD EPYC).", "Together these used 6.8 vCPU-minutes."]}}